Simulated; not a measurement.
{"formula": "Ba3CaRu2O9", "space_group": "P-3m1", "property": "quasiparticle band gap", "method": {"name": "G₀W₀ from r²SCAN, without phonons or spin–orbit coupling", "program": "VASP 6.6.1", "known_error": "We have no test on such magnets, and in our tests on 16 magnetic insulators of 3d metals, G₀W₀ from r²SCAN missed the measured gap, mostly an optical one, by 0.35 eV on average and by 1.1 at worst, and was usually too narrow."}, "notes": ["Spin–orbit coupling on Ru could move the gap by tenths of an eV or more, either way.", "VASP gives the quasiparticle levels, in the ground state's magnetic order, and our own scripts extrapolate them in k-points and basis and interpolate them between k-points.", "The remaining notes are on the crystal's structure and ground state.", "r²SCAN can choose the wrong magnetic order, or give one to a crystal that really has none."], "caution": "The crystal's structure or ground state is in some doubt; see the notes after the results.", "values": {"band_gap_eV": 1.96, "gap_type": "indirect", "valence_top_at": "L", "conduction_bottom_at": "M", "least_direct_gap_eV": 2.03, "least_direct_gap_at": "M", "numerical_error_eV": 0.06, "band_gap_with_spin_orbit_eV": null, "band_gap_in_r²SCAN_eV": 1.24, "quasiparticle_weight_at_valence_top": 0.7, "quasiparticle_weight_at_conduction_bottom": 0.69}, "structure": {"cell": {"a": 5.814, "c": 7.162}, "sites": [["Ba", "1a", 0, 0, 0], ["Ba", "2d", "1/3", "2/3", 0.3287], ["Ca", "1b", 0, 0, 0.5], ["Ru", "2d", "1/3", "2/3", 0.838], ["O", "3e", 0.5, 0, 0], ["O", "6i", 0.1794, 0.8206, 0.687]], "relaxed_in": "r²SCAN", "starting_structure": "a calculated one from the Materials Project"}, "ground_state": {"method": "r²SCAN", "program": "our DFT code", "energy_above_hull_meV_per_atom": 0, "band_gap_eV": 1.25, "magnetic_order": "antiferromagnetic"}, "notes_on_the_results": {"notes": ["By their charge within the atoms' spheres, the states at the top are 42% O p and 41% Ru d, and those at the bottom 61% Ru d and 18% O p. In these runs r²SCAN's own gap is 1.24 eV. The electrons' permittivity ε∞, in the RPA on r²SCAN's orbitals, is 6.1 on the finest mesh. The quasiparticles' weights Z are 0.70 at the top and 0.69 at the bottom.", "Convergence: meshes of 8 and 18 k-points, with the screening and the empty bands cut off at 100 eV, put the two edge states 2.00 eV apart. Extrapolating the mesh changes that by 0.00 eV, and extrapolating the basis by −0.04 eV. These steps are numerical, and only their sum is G₀W₀'s gap. The basis's effect was found on a coarse mesh, with cutoffs of up to 380 eV, and carried to these states by a fit on their orbitals. The gap's numerical error is about ±0.06 eV, mostly from the basis.", "With spin–orbit coupling and the spins along c, the gap is 1.93 eV. The shifts are those of like states in self-consistent r²SCAN+U, at the edges' k-points and others near them in energy. That run has a U of 4 eV, starts from the collinear filling of the d orbitals, and tries no other. These values with the coupling are unsure, since on Ru the coupling may be strong enough to reorder a shell or to bring another level to the gap, which such shifts would miss.", "The remaining notes are on the crystal's structure and ground state.", "The ground state leaves out spin–orbit coupling, which is strong on Ru, and can change or remove the moments, and with them the order and any gap."]}, "run_times": {"this_property": ["Our DFT code, r²SCAN single point with band energies (15 atoms, 243 k-points, bands at 4 k-points, spin-polarised): 15 s on 16 vCPUs (AMD EPYC)."]}}